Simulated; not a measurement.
{"formula": "Ta2C", "space_group": "P-3m1", "property": "plasma frequency and Fermi velocity", "method": {"name": "r²SCAN", "program": "The DFT code and BoltzTraP2 26.3.1", "known_error": "In our tests on 28 metals, its plasma frequencies missed the measured ones by 13% in the median and were mostly too high, most of all in the magnets Fe and FeSn, at 1.7 and 2.6 times the measured."}, "notes": ["BoltzTraP2 interpolated the bands from 523 irreducible k-points. The sums over the Fermi surface are at 300 K, without spin–orbit coupling. The plasma frequency is Drude's, unscreened. All electrons are taken to have one mean free path λ, which isn't calculated. Correlations that make electrons heavier are left out."], "caution": "The crystal's structure or ground state is in some doubt; see the notes after the results.", "values": {"plasma_frequency_eV": 3.8, "rms_fermi_velocity_1e5_m_per_s": 6.04, "resistivity_times_mean_free_path_1e-16_ohm_m2": 22.4, "lowest_plasma_frequency_eV": 3.64, "highest_plasma_frequency_eV": 4.09, "resistivity_times_mean_free_path_along_best_axis_1e-16_ohm_m2": 19.6, "resistivity_times_mean_free_path_along_worst_axis_1e-16_ohm_m2": 24.1}, "structure": {"cell": {"a": 3.11, "c": 4.943}, "sites": [["Ta", "2d", "1/3", "2/3", 0.2534], ["C", "1a", 0, 0, 0]], "relaxed_in": "r²SCAN", "starting_structure": "a measured one from the Crystallography Open Database"}, "ground_state": {"method": "r²SCAN", "program": "dft", "energy_above_hull_meV_per_atom": 0, "magnetic_order": "none"}, "notes_on_the_results": {"notes": ["The plasma frequency is 3.64 eV in the ab plane and 4.09 along c, with a root mean square of 3.80.", "The resistivity times λ is 24.1 × 10⁻¹⁶ Ω m² in the ab plane and 19.6 along c, with a harmonic mean of 22.4.", "The remaining notes are on the crystal's structure and ground state.", "Learned potentials relaxed some other structures of this formula and put them higher, and DFT didn't calculate them, so one may still be lower."]}, "run_times": {"this_property": ["r²SCAN single point with band energies, 3 runs (3 atoms, 1,352 k-points): from 6 s (bands at 238 k-points) to 8 s (bands at 320 k-points) on 4 vCPUs (Intel Xeon), summing to 22 s.", "BoltzTraP2, band interpolation and Boltzmann transport, 2 runs (3 atoms, 3 bands): 9 s (238 irreducible k-points) and 10 s (523 irreducible k-points) on 4 vCPUs (Intel Xeon).", "Together these used 2.7 vCPU-minutes."]}}